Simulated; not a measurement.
{"formula": "Y4Ru3Cu", "space_group": "P4/mmm", "property": "Mössbauer parameters", "of": {"nucleus": "99Ru"}, "method": {"name": "r²SCAN", "program": "our DFT code", "known_error": "In our tests its isomer shifts missed 11 measured ones by 0.06 mm/s on average, of a range of 1.9."}, "notes": ["The parameters are for atoms at rest. Velocities are for the γ ray of 89.4 keV. The coupling is eQVzz, for the excited level's tabulated quadrupole moment Q of +231 mb (Stone, IAEA, INDC(NDS)-0833, 2021). A site's number counts its element's sites in the structure's order.", "The isomer shift is against Ru metal, from the density at the nucleus by a straight line that is fitted to the measured shifts of 11 sites. Four of those are complex ions, which we calculated in salts of our own choice. We haven't compared this nucleus's calculated couplings with measured ones."], "structure": {"cell": {"a": 4.821, "c": 6.806}, "sites": [["Y", "4i", 0, 0.5, 0.2454], ["Ru", "1a", 0, 0, 0], ["Ru", "1b", 0, 0, 0.5], ["Ru", "1c", 0.5, 0.5, 0], ["Cu", "1d", 0.5, 0.5, 0.5]], "relaxed_in": "r²SCAN", "starting_structure": "a calculated one from the Alexandria database"}, "values": {"sites": {"Ru1": {"isomer_shift_mm_per_s": -0.19, "quadrupole_coupling_mm_per_s": -0.05, "Vzz_1e21_V_per_m2": -0.67, "asymmetry": 0, "Vzz_axis": "along c"}, "Ru2": {"isomer_shift_mm_per_s": -0.03, "quadrupole_coupling_mm_per_s": -0.47, "Vzz_1e21_V_per_m2": -6.03, "asymmetry": 0, "Vzz_axis": "along c"}, "Ru3": {"isomer_shift_mm_per_s": -0.08, "quadrupole_coupling_mm_per_s": 0.45, "Vzz_1e21_V_per_m2": 5.75, "asymmetry": 0, "Vzz_axis": "along c"}}, "mean_isomer_shift_mm_per_s": -0.1}, "ground_state": {"method": "r²SCAN", "program": "our DFT code", "energy_above_hull_meV_per_atom": 0, "magnetic_order": "none"}, "repeats": [{"of": "a Mössbauer calculation", "report": ["Mössbauer parameters of ⁹⁹Ru, by VASP in r²SCAN, for the crystal at rest and without moments. Every atom is held where it was in our DFT code's calculation of the quadrupole splitting.", "Ru1: quadrupole coupling eQVzz −0.05 mm/s, from Vzz = −0.58 along c and η = 0.", "Ru2: quadrupole coupling eQVzz −0.48 mm/s, from Vzz = −6.21 along c and η = 0.", "Ru3: quadrupole coupling eQVzz +0.47 mm/s, from Vzz = +6.00 along c and η = 0.", "Vzz is in 10²¹ V/m², and the coupling is for Q = +231 mb, which is the excited level's.", "By ABINIT in r²SCAN, with every atom held where it was in our DFT code's calculation, the isomer shift of ⁹⁹Ru is −0.23 mm/s at Ru1, −0.08 mm/s at Ru2 and −0.13 mm/s at Ru3, with a mean of −0.15. ABINIT freezes the core electrons, so it has a straight-line calibration of its own, which misses 11 measured sites by 0.06 mm/s on average.", "ABINIT's shift is for our DFT code's structure, and comes from a line of its own, fitted to nearly the same measured crystals. The number of sites follows from the structure, which the repeat holds, so it isn't checked."]}], "notes_on_the_results": {"notes": ["By Löwdin's projections, Ru1's d orbitals hold 7.54 electrons, and dxy + dx²−y² − (dxz + dyz)/2 − dz² is −0.02, with z along the axis of Vzz; Ru2's d orbitals hold 7.63 electrons, and dxy + dx²−y² − (dxz + dyz)/2 − dz² is +0.01, with z along the axis of Vzz; Ru3's d orbitals hold 7.58 electrons, and dxy + dx²−y² − (dxz + dyz)/2 − dz² is −0.02, with z along the axis of Vzz. These counts move charge from anions to cations, so they compare only between sites with like neighbours, and to about 0.03 electron. A positive imbalance makes Vzz more positive, but uneven p orbitals, which aren't counted, often outweigh it."]}, "run_times": {"this_property": ["Our DFT code, r²SCAN single point with electric field gradients (8 atoms, 2,592 k-points): 18 s on 16 vCPUs (AMD EPYC).", "Our DFT code, r²SCAN single point with electric field gradients (8 atoms, 1,210 k-points): 33 s on 4 vCPUs (AMD EPYC).", "Our DFT code, r²SCAN single point (8 atoms, 500 k-points): 26 s on 4 vCPUs (AMD EPYC).", "Together these used 8.7 vCPU-minutes."]}}